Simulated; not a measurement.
{"formula": "K2HoYSe4", "space_group": "P2/m", "property": "effective masses", "method": {"name": "r²SCAN+rVV10 without spin–orbit coupling or phonons, as the bare bands' conductivity masses, averaged over each edge's carriers at 300 K", "program": "Our DFT code and BoltzTraP2 26.3.1", "known_error": "We have no test with 4f electrons in the core, and in our tests against HSE06 with spin–orbit coupling, r²SCAN's mean masses were 8% off for the electrons of 12 semiconductors and 13% off for the holes of nine, which were mostly too light."}, "notes": ["A carrier's mass is the harmonic mean over directions.", "The distance to the next band is the least at one k-point, among the states within 0.1 eV of the edge.", "Real 4f levels, which are left out, can lie within the gap, and then take the place of a band edge.", "Coordinates of k are in the reciprocal axes of the conventional cell.", "The remaining notes are on the crystal's structure and ground state.", "Ho is calculated as trivalent, with its 4f electrons held in the core, so their moment and levels are left out. Its PAW file is pslibrary's, regenerated with an added f projector that was set by agreement with VASP.", "The gap in r²SCAN+rVV10 is usually too narrow, but the 4f levels that are left out, above all Pr's and Tb's, can really lie inside a wide gap, and make the real one narrower still."], "structure": {"cell": {"a": 7.21, "b": 4.161, "c": 7.926, "beta": 107.66}, "sites": [["K", "1a", 0, 0, 0], ["K", "1e", 0.5, 0.5, 0], ["Ho", "1f", 0, 0.5, 0.5], ["Y", "1g", 0.5, 0, 0.5], ["Se", "2m", 0.2342, 0, 0.707], ["Se", "2n", 0.2624, 0.5, 0.2923]], "relaxed_in": "r²SCAN+rVV10", "starting_structure": "a calculated one from the Alexandria database"}, "values": {"electron_mass_mₑ": 0.55, "electron_masses_by_direction_mₑ": {"along b": 0.48, "at 4° from a": 0.49, "at 4° from the normal to the ab plane": 0.74}, "electron_density_of_states_mass_mₑ": 1.2, "effective_density_of_conduction_states_at_300_K_per_cm3": 3.2e+19, "conduction_bottom_at": "zone-boundary point k = (0.5, 0.5, −0.5)", "distance_to_the_next_conduction_band_eV": 0.01, "hole_mass_mₑ": 0.71, "hole_masses_by_direction_mₑ": {"along b": 0.51, "along a": 0.51, "normal to the ab plane": 3.0}, "hole_density_of_states_mass_mₑ": 1.3, "effective_density_of_valence_states_at_300_K_per_cm3": 3.8e+19, "valence_top_at": "Γ", "distance_to_the_next_valence_band_eV": 0.0}, "ground_state": {"method": "r²SCAN+rVV10", "program": "our DFT code", "energy_above_hull_meV_per_atom": 0, "magnetic_order_without_4f_moments": "none"}, "notes_on_the_results": {"notes": ["The conduction band comes within 0.02 eV of its bottom at Γ too.", "Two bands meet at the valence top, to within 5 meV."]}, "run_times": {"this_property": ["Our DFT code, r²SCAN+rVV10 single point with band energies, 5 runs (8 atoms, 48 k-points): from 6 s (bands at 74 k-points) to 17 s (bands at 320 k-points) on 16 vCPUs, summing to 59 s.", "BoltzTraP2, band interpolation and Boltzmann transport (8 atoms, 5 bands, 573 irreducible k-points): 5 s on 4 vCPUs (Intel Xeon).", "Together these used 16 vCPU-minutes."]}}